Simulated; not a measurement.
{"molecule": "InMe2(OMe)", "what": "The cross section and rate for the ionisation of methoxodimethylindium by electrons, with its polarisability, in the gas", "formula": "C3H9InO", "ligands": {"Me": "methyl", "OMe": "methoxo"}, "about": "Each species is calculated as one molecule in vacuum, in its lowest form found. Molecules are chosen to fill series, and some have never been made.", "series": ["The ions of MMe2(OMe), in the gas", "The ions of In(OMe)X2, in the gas", "The ions of InMe2X, in the gas", "The ions of InMeₙ(OMe), in the gas", "The ions of InMe₃₋ₙ(OMe)ₙ, in the gas"], "method": {"structure": "The lowest form found of the neutral, a singlet, from starts that the learned potential OrbMol-v2 proposed. It was relaxed in ωB97X-D3(BJ), in PySCF.", "cross_section": "The binary-encounter-Bethe (BEB) model of Kim and Rudd (Phys. Rev. A 50, 3954), a formula with no fitted constant, on the binding and kinetic energies of Hartree–Fock orbitals from PySCF 2.15.1. Those are in def2-TZVP. The level with the largest share (98%) of the orbital that ωB97X-D3(BJ)'s ion lacks is moved to ωB97M-V's vertical ionisation energy, as is any that lies above that, and the others keep Hartree–Fock's energies, which are often too deep. The rates depend strongly on those levels, so they're rougher than the peak. It's the total over all the ions that a collision gives, but leaves out excitation followed by autoionisation. Orbitals of like energies are listed together. Atoms beyond Ne have that basis uncontracted, and SBKJC core potentials, after Huo and Kim (Chem. Phys. Lett. 319, 576). Ionisation from those cores is left out.", "on_G₀W₀'s_levels": "The same sum, on ωB97X-D3(BJ)'s orbitals in that basis, with their binding energies from PySCF's G₀W₀ (density-fitted, by analytic continuation), and with no level moved. Each estimates a band of the photoelectron spectrum, without spin–orbit coupling, though beyond about 20 eV a real band often breaks up into satellites. Levels that DFT puts deeper than 40 eV only keep DFT's energies, and are marked so. A level's make-up is Löwdin's, in the free atoms' orbitals.", "dipole_and_polarisability": "ωB97M-V without its VV10 term, in PySCF, with all electrons in x2c-TZVPPall and diffuse functions. The polarisability is the electronic part alone, from the dipole in small static fields."}, "checks_against_measurements": ["On 13 measured peak cross sections of main-group molecules (etchants, CO2 and halides of Si, Ga, Ge and Sn), BEB on Hartree–Fock's levels is off by a mean of 1.54 Å² (20.6%), and it misses the limits that were set beforehand (20% in values, 50% in their differences, and 85% of those with the right sign). Its mean signed error is -9.8%, and its largest is 3.71 Å². Its differences between related molecules are 38% off, and 10 of the 11 that are clearly not zero have the right sign. On those 13, BEB on G₀W₀'s levels is off by 22.7%, and misses the limits too. On 7 more (alcohols, oxides of nitrogen and C2H2), which are too few to judge, the two are off by 12.5% and 20.6%, or 16.1% and 19.5% with a rough value for SiMe4.", "The rates, and the cross sections away from the peak, aren't checked.", "On 240 measured photoelectron bands up to 20 eV, of 50 small closed-shell molecules with no metal (matched in order), G₀W₀ is off by a mean of 0.24 eV (1.6%) and at most 1.0 eV, which passes the limit of 3% that was set beforehand. On 58 measured first bands of closed shells, many with heavy atoms, G₀W₀ is off by a mean of 0.15 eV (1.3%) and at most 0.5 eV, which passes the limit of 3% that was set beforehand. Radicals' aren't checked.", "On 16 measured polarisabilities (of hydrides, halides, three metallocenes and OsO4), ωB97M-V is off by a mean of 0.31 Å³ (3.6%), which passes the limit of 6% that was set beforehand, as do its trends. It had no case like this one, so this counts as unchecked."], "vertical_ionisation_energy_eV": {"ωB97M-V": 9.1, "PBE0-D3(BJ)": 8.9, "r²SCAN-D4": 8.73, "B2GP-PLYP-D3(BJ)": 9.18, "CCSD(T)": 9.25}, "Hartree–Fock_orbitals_[binding_eV,kinetic_eV,electrons]": [[10.2, 35.4, 2], [10.7, 50.0, 4, "moved to the ionisation energy"], [12.7, 33.6, 2], [14.8, 26.7, 8], [15.2, 41.8, 2], [15.7, 32.4, 2], [16.4, 35.3, 2], [23.5, 46.4, 2], [24.7, 41.7, 4], [27.7, 116.6, 10], [34.7, 69.6, 2], [97.0, 89.6, 6], [144.2, 59.7, 2], [305.4, 436.0, 6], [557.6, 794.5, 2]], "BEB_cross_section_Å²": {"10 eV": 0.221, "12 eV": 0.945, "15 eV": 2.16, "20 eV": 5.36, "30 eV": 9.84, "50 eV": 13.9, "70 eV": 14.9, "100 eV": 14.7, "200 eV": 12.0, "500 eV": 7.23, "1000 eV": 4.45}, "its_peak": {"eV": 78, "Å²": 14.9}, "BEB_rate_coefficient_for_Maxwellian_electrons_m³_per_s": {"kT = 2 eV": {"value": 4.6e-16, "with_the_methods'_highest_and_lowest_ionisation_energies": [4.3e-16, 5.5e-16]}, "kT = 3 eV": {"value": 3.3e-15, "with_the_methods'_highest_and_lowest_ionisation_energies": [3.2e-15, 3.7e-15]}, "kT = 5 eV": {"value": 2e-14, "with_the_methods'_highest_and_lowest_ionisation_energies": [2e-14, 2.1e-14]}, "kT = 10 eV": {"value": 1e-13, "with_the_methods'_highest_and_lowest_ionisation_energies": [1e-13, 1.1e-13]}}, "on_G₀W₀'s_levels": {"G₀W₀_levels_[binding_eV,kinetic_eV,electrons,make-up]": [[9.4, 54.1, 4, "66% O 2p"], [10.0, 35.1, 2, "68% C 2p"], [12.1, 37.9, 2, "47% C 2p"], [13.9, 30.6, 2, "53% C 2p, 33% H 1s"], [14.0, 26.6, 6, "58% C 2p, 37% H 1s"], [14.2, 37.0, 2, "43% C 2p, 25% O 2p"], [14.6, 30.9, 2, "52% C 2p, 26% H 1s"], [15.1, 35.7, 2, "39% C 2p, 30% O 2p"], [20.9, 49.9, 2, "33% C 2s, 32% H 1s"], [21.8, 46.7, 4, "43% C 2s, 34% H 1s"], [24.2, 112.9, 10, "91% In 4d"], [29.3, 69.8, 2, "63% O 2s"], [84.8, 89.8, 6, "100% In 4p", "DFT's"], [127.9, 60.5, 2, "99% In 4s", "DFT's"], [279.5, 435.6, 6, "99% C 1s", "DFT's"], [521.4, 793.9, 2, "100% O 1s", "DFT's"]], "BEB_cross_section_Å²": {"10 eV": 0.121, "12 eV": 0.822, "15 eV": 2.33, "20 eV": 5.83, "30 eV": 10.8, "50 eV": 15.1, "70 eV": 16.1, "100 eV": 15.8, "200 eV": 12.9, "500 eV": 7.78, "1000 eV": 4.78}, "its_peak": {"eV": 77, "Å²": 16.2}, "BEB_rate_coefficient_for_Maxwellian_electrons_m³_per_s": {"kT = 2 eV": 4.3e-16, "kT = 3 eV": 3.4e-15, "kT = 5 eV": 2.1e-14, "kT = 10 eV": 1.1e-13}, "agreement": "Its first level, at 9.43 eV, is 4% above ωB97M-V's vertical ionisation energy. Its peak is 8% above that on Hartree–Fock's levels, and its rate at kT = 3 eV is 1% above theirs."}, "in_ωB97M-V": {"dipole_moment_D": 2.37, "mean_polarisability_Å³": 12.0}, "atoms_in_ωB97X-D3(BJ)_Å": "In 0.000 0.000 0.000; C -0.308 -2.102 -0.064; H 0.310 -2.579 0.712; H -1.359 -2.383 0.091; H 0.026 -2.486 -1.040; C -1.145 1.781 0.265; H -0.779 2.329 1.147; H -1.024 2.435 -0.611; H -2.215 1.567 0.401; C 2.472 1.689 -0.275; O 1.945 0.388 -0.271; H 1.708 2.480 -0.125; H 2.980 1.906 -1.235; H 3.226 1.811 0.528", "run_times": ["ωB97X-D3(BJ) relaxations of a neutral species, with its vibrations, and its single points in four functionals and with spin–orbit coupling, and its ions at that structure, its Hartree–Fock orbitals and its dipole in small fields, in PySCF (14 atoms): 305 s on 8 vCPUs (AMD EPYC).", "ωB97X-D3(BJ) single points of a neutral and its cation, with the neutral's Hartree–Fock orbitals and G0W0 levels, in PySCF (14 atoms): 64 s on 4 vCPUs (Intel Xeon)."]}